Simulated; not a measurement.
{"formula": "HfNiPdZn", "space_group": "I-4m2", "property": "relaxed structure and formation energy", "method": {"name": "r²SCAN", "program": "dft", "known_error": "On alloys and other crystals with few anions or none in our tests, it missed measured formation enthalpies by 0.05 eV per atom and volumes by 1.5% on average. Its competing phases and elements may have used any of our builds. Put on one zero, their energies agreed within 0.13 meV per atom in nine of ten, but about one magnetic run in fifty ended in another state."}, "notes": ["A learned potential took the relaxation's first steps, and DFT finished it. No distortion of lower symmetry was looked for, except any that an order of spins or orbitals brings, so the crystal may be unstable against one.", "The values with spin–orbit coupling rest on a further run, with no atom moved. All the others leave it out.", "The hull is built from a list of measured and predicted phases of these elements, in the same method. Most of those were relaxed by a learned potential and then loosely by DFT, which in a few left the potential's cell as it was.", "In our tests the cohesive energies of 22 transition metals missed by 0.4 eV per atom on average, and a compound carries its elements' errors in proportion.", "The states at the Fermi level are averaged over about 0.1 eV.", "Our list of phases has no other structure of this formula, so none was compared."], "values": {"formation_energy_eV_per_atom": -0.516, "energy_above_hull_meV_per_atom": 56, "cohesive_energy_eV_per_atom": 4.66, "band_gap_eV": 0.0, "states_at_fermi_level_per_eV_per_atom": 0.34, "unenhanced_sommerfeld_coefficient_mJ_per_K2_per_mol_of_atoms": 0.81, "density_g_per_cm3": 11.54, "volume_Å3_per_atom": 14.72, "magnetic_order": "none", "formation_energy_with_spin_orbit_eV_per_atom": -0.519, "band_gap_with_spin_orbit_eV": 0.0, "states_at_fermi_level_with_spin_orbit_per_eV_per_atom": 0.36, "dimensions_of_bonding": 3, "is_polar": false, "nearest_neighbours_Å": {"Hf–Ni": 2.72, "Hf–Pd": 2.72, "Ni–Zn": 2.72}, "neighbours": {"Hf": "4 Ni at 2.72 Å, 4 Pd at 2.72 Å and 4 Zn at 2.81 Å [cuboctahedron]", "Ni": "4 Hf at 2.72 Å, 4 Zn at 2.72 Å and 4 Pd at 2.81 Å [cuboctahedron]", "Pd": "4 Hf at 2.72 Å, 4 Zn at 2.72 Å and 4 Ni at 2.81 Å [cuboctahedron]", "Zn": "4 Ni at 2.72 Å, 4 Pd at 2.72 Å and 4 Hf at 2.81 Å [cuboctahedron]"}, "shortest_distances_of_other_pairs_Å": {"Hf–Hf": 3.97, "Ni–Ni": 3.97, "Pd–Pd": 3.97, "Zn–Zn": 3.97}, "lowest_mixture_of_other_formulas": [{"formula": "HfPd2Zn", "space_group": "Pmmn", "share_of_atoms": 0.4, "formation_energy_eV_per_atom": -0.699, "structure_is_from": "OQMD"}, {"formula": "HfNiZn", "space_group": "P-62m", "share_of_atoms": 0.3, "formation_energy_eV_per_atom": -0.44, "structure_is_from": "Alexandria"}, {"formula": "HfNi3", "space_group": "R-3m", "share_of_atoms": 0.2, "formation_energy_eV_per_atom": -0.498, "structure_is_from": "the Materials Project"}, {"formula": "PdZn", "space_group": "P4/mmm", "share_of_atoms": 0.1, "formation_energy_eV_per_atom": -0.596, "structure_is_from": "the Materials Project"}], "energy_above_that_mixture_meV_per_atom": 56}, "structure": {"cell": {"a": 3.974, "c": 7.455}, "sites": [["Hf", "2a", 0, 0, 0], ["Ni", "2c", 0, 0.5, 0.25], ["Pd", "2d", 0, 0.5, 0.75], ["Zn", "2b", 0, 0, 0.5]], "relaxed_in": "r²SCAN", "before_relaxation": {"source": "a calculated one from the Alexandria database", "space_group": "I-4m2", "cell": {"a": 4.022, "c": 7.491}, "sites": [["Hf", "2a", 0, 0, 0], ["Ni", "2c", 0, 0.5, 0.25], ["Pd", "2d", 0, 0.5, 0.75], ["Zn", "2b", 0, 0, 0.5]]}}, "notes_on_the_results": {"notes": ["The formation energy is relative to hcp Hf, ferromagnetic fcc Ni, fcc Pd (ferromagnetic in r²SCAN, unlike the real metal; the moments lower that metal by about 10 meV per Pd atom) and hcp Zn.", "No lower state came from starting with parallel or opposed spins."]}, "run_times": {"relaxation_and_ground_state": ["The learned potential PET-OMat, first guess at the structure, which DFT may not use (4 atoms): 8 s on 4 vCPUs (AMD EPYC).", "r²SCAN single point, 8 runs: from 11 s (4 atoms, 600 k-points, light settings) to 60 s (8 atoms, 300 k-points, spin-polarised, light settings) on 4 vCPUs (Intel Xeon), summing to 3.3 min.", "r²SCAN relaxation (4 atoms, 600 k-points, 5 steps): 15 s on 4 vCPUs (Intel Xeon).", "r²SCAN relaxation (4 atoms, 3,456 k-points, 4 steps): 8 s on 16 vCPUs (AMD EPYC).", "r²SCAN single point with band energies (4 atoms, 800 k-points, bands at 301 k-points): 33 s on 4 vCPUs (Intel Xeon).", "r²SCAN single point with density of states (4 atoms, 15×15×15 k-mesh): 40 s on 4 vCPUs (Intel Xeon).", "r²SCAN+SOC single point with density of states (4 atoms, 15×15×15 k-mesh): 16 s on 16 vCPUs (AMD EPYC).", "Together these used 26 vCPU-minutes."]}}